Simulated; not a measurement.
{"formula": "HoPo", "space_group": "Fm-3m", "property": "surface energy and work function", "of": {"face": "(1 1 0)", "termination": "half a plane of HoPo, with HoPo at 2.21 Å beneath it as cut"}, "method": {"name": "r²SCAN+rVV10 on a slab", "program": "our DFT code"}, "notes": ["The cut leaves half of one plane on each side, and a face that ends in a whole plane can have very different values.", "The cut breaks 14.5 Ho–Po (3.12 Å) bonds per nm², for the two new faces together.", "The values leave out spin–orbit coupling.", "The remaining notes are on the crystal's structure and ground state.", "A real form can lie above another if it is made at high pressure or temperature. DFT can also misrank two forms, as r²SCAN puts rutile above anatase, and hcp Co above bcc.", "Nearly all the compounds of Po from which the hull is built are copies of like elements' compounds, so a missing competing phase is likelier than usual.", "Ho is calculated as trivalent, with its 4f electrons held in the core, so their moment and levels are left out. Its PAW file is pslibrary's, regenerated with an added f projector that was set by agreement with VASP.", "The ground state's values with spin–orbit coupling are our DFT code's without it, plus the changes that VASP finds in r²SCAN, since our DFT code can't add it with our PAW files that hold 4f electrons in the core."], "caution": "Some of these results are doubtful; see the notes after them.", "values": {"surface_energy_J_per_m2": null, "work_function_eV": null}, "structure": {"cell": {"a": 6.242}, "sites": [["Ho", "4a", 0, 0, 0], ["Po", "4b", 0.5, 0.5, 0.5]], "relaxed_in": "r²SCAN+rVV10", "starting_structure": "a measured one from the Crystallography Open Database", "slab": {"atoms": 28, "thickness_A": 15.4, "surface_cell": {"a": 6.24, "b": 8.83, "gamma": 90.0}}}, "ground_state": {"method": "r²SCAN+rVV10", "program": "our DFT code", "energy_above_hull_meV_per_atom": 81, "magnetic_order_without_4f_moments": "none"}, "notes_on_the_results": {"notes": ["More than 3.5 Å below the face, neighbouring atoms move 1.0 Å against each other as the slab relaxes, so it may no longer be a piece of this crystal. So its figures are unreliable, and none is given as a value.", "The slab is bare and stoichiometric. A learned potential (PET-MAD) chose its cut and starting positions, from which r²SCAN+rVV10 relaxed it.", "The remaining notes are on the crystal's structure and ground state.", "The crystal lies 81 meV per atom above another structure of this formula, one built by analogy with a form of YTe, in space group P-6m2."], "on_the_method": {"known_error": "None applies, since it gives no value."}}, "run_times": {"this_property": ["The learned potential PET-MAD, first guess at the structure, which DFT may not use (2 atoms): 20 s on 4 vCPUs (AMD EPYC).", "The learned potential PET-MAD, screening and relaxations of candidate slabs, 3 runs (at most 112 atoms): from 25 s (1 face) to 50 s (8 faces) on 16 vCPUs (AMD EPYC), summing to 1.7 min.", "Our DFT code, r²SCAN+rVV10 relaxation in a fixed cell, 5 runs (cell with vacuum): from 87 s (10 atoms, 81 k-points, 7 steps) to 11 min (28 atoms, 30 k-points, 9 steps) on 16 vCPUs (AMD EPYC), summing to 24 min.", "Our DFT code, r²SCAN+rVV10 single point, 5 runs: from 23 s (2 atoms, 3,549 k-points) to 68 s (4 atoms, 1,890 k-points) on 4 vCPUs (AMD EPYC), summing to 3.9 min.", "Our DFT code, r²SCAN+rVV10 single point, 4 runs (cell with vacuum): from 38 s (14 atoms, 117 k-points) to 81 s (28 atoms, 63 k-points) on 16 vCPUs (AMD EPYC), summing to 3.8 min.", "Together these used 8.2 vCPU-hours.", "These runs were for 5 cuts of its faces together."]}}